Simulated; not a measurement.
{"formula": "ScTiSbO6", "space_group": "P-31c", "property": "point defect", "of": {"defect": "Ti on Sb's site"}, "method": {"name": "HSE06 supercell at one k-point, with the atoms held where r²SCAN left them after a search in PBEsol, and corrected for its size", "program": "VASP 6.6.1, with our DFT code for the band gap and the permittivities, and pydefect 0.10.1 for the correction", "known_error": "This sort of defect wasn't checked systematically, but donors' levels deeper than 0.1 eV were 0.3 eV from measured ones on average, and anion vacancies' 0.5 eV; it binds localised holes less deeply than our study in r²SCAN, by up to 2 eV in the widest gaps."}, "notes": ["Charges from +1 to −1 were calculated, in a supercell of 72 atoms whose images lie 10.2 Å apart. There, at one mean-value k-point, away from Γ, VASP relaxed nine defect structures with PBEsol, and then, with r²SCAN, the best at each charge that the defect held. A relaxation stops, often at its first step in the second functional, once it is predicted to gain under 4 meV more in the first or 8 meV in the second, and that gain is counted. One that runs out of steps may have up to 50 meV left. The size correction (after Kumagai and Oba) uses a static permittivity of 27 to 28 by axis.", "Where Ti has a partly filled d or f shell, its levels are less sure, since its structures and spins come from semilocal functionals, and a hybrid too can misplace such a shell.", "This Ti has no valence electron left to give once the defect's charge is −1, so at +1 the further holes are on the host's atoms. Only the nearest neighbours are listed, so longer bonds may be left out.", "The remaining notes are on the crystal's structure and ground state.", "In a wide-gap oxide of Ti, V, Nb, Ta, Mo or W, the gap in r²SCAN is typically 0 to 15% below the measured edge of absorption, by our tests."], "caution": "Some of these results are doubtful; see the notes after them.", "values": {"host_band_gap_eV": 4.44, "stable_charges": [1, 0, -1], "further_charges_may_be_stable": true, "transition_levels": [{"charges": "+1/0", "above_valence_band_eV": 0.25, "below_conduction_band_eV": 4.18}, {"charges": "0/-1", "above_valence_band_eV": 0.86, "below_conduction_band_eV": 3.58}]}, "structure": {"cell": {"a": 5.103, "c": 9.12}, "sites": [["Sc", "2b", 0, 0, 0], ["Ti", "2c", "1/3", "2/3", 0.25], ["Sb", "2d", "2/3", "1/3", 0.25], ["O", "12i", 0.0025, 0.3497, 0.1334]], "relaxed_in": "r²SCAN", "starting_structure": "a calculated one from the Alexandria database"}, "ground_state": {"method": "r²SCAN", "program": "our DFT code", "energy_above_hull_meV_per_atom": 58, "magnetic_order": "none"}, "notes_on_the_results": {"notes": ["VASP then ran HSE06 on three of the defect's structures and on the perfect cell, with the atoms held. Those are the states that were stable in r²SCAN or might become so, with any other spin that lay lowest in PBEsol but that neither of the two could hold, and the hybrid hasn't tested any other charge. The valence-band top is the perfect cell's highest level, moved by r²SCAN's step from its k-point to the true top, and the gap of 4.4 eV is HSE06's by our DFT code. These values leave out spin–orbit coupling, which hardly changes the ground state's gap.", "As the Fermi level rises through the gap, the defect's charge goes from +1 to 0, then −1. (+1/0) lies 0.25 eV above the valence-band top and 4.18 eV below the conduction-band bottom. (0/−1) lies 0.86 eV above the valence-band top and 3.58 eV below the conduction-band bottom.", "Counting from the valence-band top, the study from r²SCAN's energies, in the same gap, has (0/−1) at 0.86 eV. That study's energy at a charge of 0 isn't plain r²SCAN's, whose self-interaction tends to spread a carrier. The trapped hole's energy is taken from its orbital, as calculated in the same structure without that carrier.", "At a charge of −1, it has 6 O at 1.96 Å, where Sb had 6 O at 1.98 Å. At a charge of 0, with one unpaired electron and 70% of the atoms' spin on one O, it has 6 O at 1.85 to 2.13 Å, where Sb had 6 O at 1.98 Å. At a charge of +1, it has 6 O at 1.83 to 1.99 Å, where Sb had 6 O at 1.98 Å, and lies 0.4 Å off the site, and two O have formed a bond of 1.55 Å.", "At a charge of 0, HSE06 leaves a force of 0.7 eV/Å, net of any in the perfect cell, on an atom, so that state might gain up to some tenths of an eV by relaxing. With self-interaction taken out, the study in r²SCAN traps a hole 0.86 eV from the valence-band top, at a charge of 0. Methods can differ by half an eV or more on such a carrier, even on one structure.", "No starting structure put a second hole into the first one's distortion, so a state with two may lie lower than any here, which would deepen its level or add one.", "In the study in r²SCAN, the last hole at a charge of +1 is bound hardly more deeply, if at all, than one that traps itself in the perfect crystal, which gains 0.67 eV with its self-interaction avoided. So it may belong or pass to the host, and that charge may not be stable. In such a compound of Ti, HSE06's gap may be too wide as well as too narrow, and the levels' depths err with it."]}, "run_times": {"this_property": ["Our DFT code, r²SCAN single point (18 atoms, 48 k-points): 11 s on 4 vCPUs (Intel Xeon).", "Our DFT code, HSE06 single point with band energies (18 atoms, 32 k-points, bands at 1 k-point): 31 s on 16 vCPUs (Intel Xeon).", "Our DFT code, r²SCAN single point with band energies (18 atoms, 144 k-points, bands at 4 k-points): 23 s on 4 vCPUs (Intel Xeon).", "Our DFT code, r²SCAN DFPT Γ-point phonons, permittivity and Born charges with their ground state (18 atoms, 48 k-points, further k-points of its own for the field's response): 26 s on 16 vCPUs (AMD EPYC).", "pydefect, finite-size charge corrections, 14 runs: 2 to 3 s each on 4 vCPUs (AMD EPYC), summing to 30 s.", "Its runs, timed or not, include those on the perfect crystal, and the semilocal search for the defect's structures."]}}